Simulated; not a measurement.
{"formula": "CsK2SbF6", "space_group": "R3", "property": "band gap", "method": {"name": "HSE06, without phonons or spin–orbit coupling, but for the values that name the coupling", "program": "dft"}, "notes": ["The change that spin–orbit coupling makes to the gap is from HSE06 made self-consistent with it.", "Coordinates of k are in the reciprocal axes of the conventional cell."], "structure": {"cell": {"a": 6.779, "c": 15.4}, "sites": [["Cs", "3a", 0, 0, 0], ["K", "3a", 0, 0, 0.2393], ["K", "3a", 0, 0, 0.747], ["Sb", "3a", 0, 0, 0.5119], ["F", "9b", 0.0104, 0.3533, 0.8095], ["F", "9b", 0.1127, 0.6722, 0.2673]], "relaxed_in": "r²SCAN", "starting_structure": "a calculated one from the Alexandria database"}, "values": {"band_gap_eV": 5.8, "gap_type": "direct", "valence_top_at": "zone-boundary point k = (0, 0, 1.5)", "conduction_bottom_at": "zone-boundary point k = (0, 0, 1.5)", "least_direct_gap_eV": 5.8, "band_gap_with_spin_orbit_eV": 5.78, "least_direct_gap_with_spin_orbit_eV": 5.78}, "ground_state": {"method": "r²SCAN", "program": "dft", "energy_above_hull_meV_per_atom": 52, "band_gap_eV": 4.95, "band_gap_with_spin_orbit_eV": 4.92, "magnetic_order": "none"}, "notes_on_the_results": {"on_the_method": {"known_error": "In our tests on ten ionic halides to which it gave 4 to 6 eV, HSE06 was 1.1 to 2.6 eV narrower than the measured band gap."}}, "run_times": {"this_property": ["HSE06 single point with band energies, 2 runs (10 atoms, 3×3×3 k-mesh): 12 s (bands at 2 k-points) and 17 s (bands at 4 k-points) on 16 vCPUs (Intel Xeon).", "HSE06+SOC single point with band energies (10 atoms, 3×3×3 k-mesh, bands at 2 k-points): 2.9 min on 16 vCPUs (Intel Xeon).", "Together these used 54 vCPU-minutes."]}}